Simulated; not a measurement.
{"formula": "NaBa3OsO6", "space_group": "R-3c", "property": "band gap", "method": {"name": "HSE06, without phonons or spin–orbit coupling", "program": "dft", "known_error": "In our one test on a magnet of a 4d or 5d metal HSE06's gap was about 2 eV wider than the measured one, and in 44 magnetic insulators of 3d metals it missed by 0.7 eV on average."}, "notes": ["Excitations within a partly filled d shell can absorb light far below this gap.", "Spin–orbit coupling, which is left out, may change this gap.", "Coordinates of k are in the reciprocal axes of the conventional cell.", "The remaining notes are on the crystal's structure and ground state.", "The magnetic orders were compared without spin–orbit coupling, which is strong on Os, and can change which is lowest.", "r²SCAN can choose the wrong magnetic order, or give one to a crystal that really has none."], "structure": {"cell": {"a": 10.168, "c": 11.9}, "sites": [["Na", "6a", 0, 0, 0.25], ["Ba", "18e", 0.355, 0, 0.25], ["Os", "6b", 0, 0, 0], ["O", "36f", 0.0171, 0.1663, 0.4014]], "relaxed_in": "r²SCAN", "starting_structure": "a guess, made by putting other elements into another crystal's structure, and relaxing or resizing it with learned potentials"}, "values": {"band_gap_eV": 2.77, "gap_type": "indirect, but nearly direct", "valence_top_at": "zone-boundary point k = (0, 1, 0.5)", "conduction_bottom_at": "zone-boundary point k = (0.5, 0, 0.5)", "least_direct_gap_eV": 2.79, "least_direct_gap_at": "zone-boundary point k = (0.5, 0, 0.5)", "band_gap_with_spin_orbit_eV": null}, "ground_state": {"method": "r²SCAN", "program": "dft", "energy_above_hull_meV_per_atom": 0, "band_gap_eV": 1.55, "band_gap_with_spin_orbit_eV": 1.21, "magnetic_order": "antiferromagnetic"}, "notes_on_the_results": {"notes": ["HSE06 with spin–orbit coupling isn't set up here for magnets. The change that the coupling makes in r²SCAN would leave a gap of 2.42 eV, but what it does to this partly filled shell there needn't hold in HSE06."]}, "run_times": {"this_property": ["HSE06 single point with band energies (22 atoms, 3×3×3 k-mesh, bands at 4 k-points, spin-polarised): 43 s on 16 vCPUs (AMD EPYC)."]}}